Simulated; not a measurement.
{"formula": "BiCrPoO6", "space_group": "P-31c", "property": "effective masses", "method": {"name": "r²SCAN without spin–orbit coupling or phonons, as the bare bands' conductivity masses, averaged over each edge's carriers at 300 K", "program": "The DFT code and BoltzTraP2 26.3.1"}, "notes": ["A carrier's mass is the harmonic mean over directions.", "The distance to the next band is the least at one k-point, among the states within 0.1 eV of the edge.", "The masses are averaged over magnetic domains.", "The moments are held in their order, which a real crystal may have lost at 300 K. Another order, even of nearly the same energy, can halve or double a heavy mass.", "The remaining notes are on the crystal's structure and ground state.", "Nearly all the compounds of Po from which the hull is built are copies of like elements' compounds, so a missing competing phase is likelier than usual.", "Without spin–orbit coupling, the gap in r²SCAN of a compound of Pb, Bi or Po can be far wider than the real one, as it is in PbTe and Bi₂Te₃.", "r²SCAN can choose the wrong magnetic order, or give one to a crystal that really has none."], "caution": "Some of these results are doubtful; see the notes after them.", "values": {"electron_mass_mₑ": 1.7, "electron_masses_by_direction_mₑ": {"in the ab plane": 1.6, "along c": 1.8}, "electron_density_of_states_mass_mₑ": 1.9, "effective_density_of_conduction_states_at_300_K_per_cm3": 6.4e+19, "distance_to_the_next_conduction_band_of_its_spin_eV": 0.05, "hole_mass_mₑ": 3.5, "hole_masses_by_direction_mₑ": {"in the ab plane": 2.7, "along c": 10}, "hole_density_of_states_mass_mₑ": 4.8, "effective_density_of_valence_states_at_300_K_per_cm3": 2.6e+20, "distance_to_the_next_valence_band_of_its_spin_eV": 0.01}, "structure": {"cell": {"a": 5.32, "c": 9.877}, "sites": [["Bi", "2b", 0, 0, 0], ["Cr", "2c", "1/3", "2/3", 0.25], ["Po", "2d", "2/3", "1/3", 0.25], ["O", "12i", -0.0209, 0.3531, 0.6392]], "relaxed_in": "r²SCAN", "starting_structure": "a guess, made by putting other elements into another crystal's structure, with its cell estimated from like compounds, by learned potentials and a fit to DFT's volumes"}, "ground_state": {"method": "r²SCAN", "program": "dft", "energy_above_hull_meV_per_atom": 146, "magnetic_order": "antiferromagnetic"}, "notes_on_the_results": {"notes": ["The gap of these bands, 0.46 eV, is well under HSE06's, 1.45, but HSE06 can overstate the gaps of such compounds, so either may be the nearer.", "The real crystal may be a metal, without these band edges.", "The magnetic cell is twice as large as the crystal's primitive cell. That folds the bands, so the next band can be the same one, brought from another wavevector.", "The remaining notes are on the crystal's structure and ground state.", "A non-collinear magnetic order, of which none was calculated, is likely to be lower.", "In its magnetic order, a distortion shifts atoms by up to 0.01 Å, which is averaged out in the structure that is given.", "The ground state's band edges weren't searched for again with spin–orbit coupling, so its gap with that may be too wide."], "on_the_method": {"known_error": "We have no test on magnets or on bands as narrow as its holes', whose masses depend strongly on the functional, and whose real carriers often hop as small polarons."}}, "run_times": {"this_property": ["r²SCAN single point with band energies, 5 runs (36 atoms, 96 k-points, spin-polarised): from 2.8 min (bands at 68 k-points) to 11 min (bands at 320 k-points) on 16 vCPUs (Intel Xeon), summing to 36 min.", "BoltzTraP2, band interpolation and Boltzmann transport (36 atoms, 20 bands, 598 irreducible k-points): 10 s on 4 vCPUs (Intel Xeon).", "Together these used 9.7 vCPU-hours."]}}